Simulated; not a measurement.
{"formula": "Sr2DySbO6", "space_group": "P2_1/c", "property": "refractive index and optical absorption", "method": {"name": "r²SCAN by independent particles, moved to HSE06's gap, without excitons, local fields, phonons or spin–orbit coupling", "program": "our DFT code"}, "notes": ["If p, d or f levels of Sb form a band edge, spin–orbit coupling mixes them, which can brighten a weak or forbidden transition, though not one that parity forbids. The 4f electrons of Dy are held in the core, so every transition from or to them is missing, and the real crystal can absorb light below these onsets.", "The remaining notes are on the crystal's structure and ground state.", "Dy is calculated as trivalent, with its 4f electrons held in the core, so their moment and levels are left out. Its PAW file is pslibrary's, regenerated with an added f projector that was set by agreement with VASP.", "The gap in r²SCAN is usually too narrow, but the 4f levels that are left out, above all Pr's and Tb's, can really lie inside a wide gap, and make the real one narrower still.", "The ground state's values with spin–orbit coupling are our DFT code's without it, plus the changes that VASP finds in r²SCAN, since our DFT code can't add it with our PAW files that hold 4f electrons in the core."], "caution": "The crystal's structure or ground state is in some doubt; see the notes after the results.", "values": {"refractive_index_at_long_wavelengths": 1.87, "electronic_permittivity": 3.51, "refractive_index_at_589_nm": 1.9, "refractive_index_at_589_nm_by_polarisation": {"nearly perpendicular to the ab plane": 1.89, "along b": 1.9, "at 5° from a": 1.9}, "birefringence_at_long_wavelengths": 0.01, "birefringence_at_589_nm": 0.01, "abbe_number": 48, "onset_of_direct_absorption_at_1_per_μm_eV": 6.1, "onset_above_band_gap_eV": 0.39, "onset_of_direct_absorption_at_10_per_μm_eV": 6.49, "direct_absorption_at_589_nm_per_μm": 0, "efficiency_of_an_ideal_solar_cell_0.5_μm_thick_by_direct_absorption_percent": 0.0}, "structure": {"cell": {"a": 5.815, "b": 5.865, "c": 10.07, "beta": 125.04}, "sites": [["Sr", "4e", 0.2583, 0.0329, 0.7505], ["Dy", "2a", 0, 0, 0], ["Sb", "2d", 0.5, 0, 0.5], ["O", "4e", 0.1894, 0.02, 0.2651], ["O", "4e", 0.2683, 0.7007, 0.039], ["O", "4e", 0.3437, 0.2279, 0.0413]], "relaxed_in": "r²SCAN", "starting_structure": "a calculated one from the Materials Project"}, "ground_state": {"method": "r²SCAN", "program": "our DFT code", "energy_above_hull_meV_per_atom": 0, "magnetic_order_without_4f_moments": "none"}, "notes_on_the_results": {"notes": ["Every transition is moved up by 1.01 eV, which makes the least direct gap 5.79 eV, as in HSE06. The band gap in HSE06 is 5.70 eV, and without phonons nothing is absorbed between the two.", "The transition across r²SCAN's least direct gap, at Γ, is forbidden or nearly so: its Kane energy 2|p|²/m is under 0.01 eV. The first transition at that point whose mean Kane energy is 1 eV or more lies 0.31 eV higher.", "Direct absorption that is under 1 per μm, but can still matter in a thick piece, begins at the least direct gap of 5.79 eV.", "The polarisations' onsets lie close together: their spread, from where one reaches 1 per μm to where all do, is 0.05 eV.", "Up to 13 eV, the mean ε₂, smoothed, has peaks of 2.4 at 7.1 eV and 5.7 at 9.9 eV.", "The onsets share the error of HSE06's gap. In our tests on crystals other than halides to which it gave 4 to 6 eV, HSE06 missed 14 measured band gaps by 0.4 eV on average, nearly always too narrow, and 28 edges of absorption by as much, either way.", "The remaining notes are on the crystal's structure and ground state.", "Learned potentials relaxed some other structures of this formula and put them higher, and DFT didn't calculate them, so one may still be lower."], "on_the_method": {"known_error": "We have no test with 4f electrons held in the core, and in our tests on 54 other crystals with direct gaps over 1.2 eV, it missed the refractive index measured below the gap by 3% on average."}}, "run_times": {"this_property": ["Our DFT code, HSE06 single point with band energies (20 atoms, 24 k-points, bands at 5 k-points): 2.0 min on 16 vCPUs (AMD EPYC).", "Our DFT code, r²SCAN single point with independent-particle optics, 2 runs (20 atoms, 75 k-points): 24 s (1 k-point for the optics, 69 empty bands) and 8.1 min (91 empty bands) on 4 vCPUs (AMD EPYC).", "Together these used 66 vCPU-minutes."]}}